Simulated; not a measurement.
{"formula": "Na4MgU3N8", "space_group": "R-3m", "property": "Bader charges", "method": {"name": "r²SCAN, with Bader's analysis of the density", "program": "our DFT code", "known_error": "In our tests on over 100 crystals, our DFT code's and VASP's mean charges of an element differed by 0.01 e in the median, and by about 0.3 e at most, in perchlorates, where our DFT code's match a calculation with all the electrons."}, "notes": ["Sites are numbered by element in the order of the structure's list, and are given only where an element's atoms differ by 0.05 e or more.", "A Bader charge is not an oxidation state: in a salt it's usually smaller, and in an alloy it also counts how the atoms share the space.", "Our own script averages the atoms' charges, and gives any maximum of the density on a bond between two like atoms of a non-metal or metalloid to those atoms.", "The values leave out spin–orbit coupling.", "The remaining notes are on the crystal's structure and ground state.", "In our tests against measurement, r²SCAN bound U₂N₃ too strongly, by 0.12 to 0.15 eV per atom, though it had UN's formation energy right.", "The gap in r²SCAN is typically 20 to 30% too narrow, by our tests.", "With spin–orbit coupling a gap in r²SCAN is usually too narrow, so it needn't be nearer the real one than the gap without."], "structure": {"cell": {"a": 6.846, "c": 16.706}, "sites": [["Na", "3a", 0, 0, 0], ["Na", "9e", 0.5, 0, 0], ["Mg", "3b", 0, 0, 0.5], ["U", "9d", 0.5, 0, 0.5], ["N", "6c", 0, 0, 0.2303], ["N", "18h", 0.1546, 0.8454, 0.1054]], "relaxed_in": "r²SCAN", "starting_structure": "a calculated one from the Alexandria database"}, "values": {"mean_charges_e": {"Na": 0.84, "Mg": 1.73, "U": 2.47, "N": -1.57}, "charges_of_unlike_sites_e": {"N1": -1.52, "N2": -1.58}, "mean_basin_volumes_Å3": {"Na": 8.8, "Mg": 5.7, "U": 15.6, "N": 17.3}}, "ground_state": {"method": "r²SCAN", "program": "our DFT code", "energy_above_hull_meV_per_atom": 0, "magnetic_order": "none"}, "run_times": {"this_property": ["Our DFT code, r²SCAN single point with Bader charges (16 atoms, 6×6×6 k-mesh): 48 s on 4 vCPUs (Intel Xeon)."]}}